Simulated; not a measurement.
{"formula": "Cs3Pu2Cl8", "space_group": "P-1", "property": "magnetic ordering temperature, exchange couplings and magnons", "method": {"name": "r²SCAN+U (U = 1 eV on Pu) fit to collinear orders' energies, with a classical Monte Carlo", "program": "The DFT code and UppASD 6.0.2", "known_error": "Our tests had too few crystals with such spins to give its error."}, "notes": ["These values belong to the calculated collinear order, which may well not be the real one, and another order would have others.", "The couplings are from the energies of collinear orders, with the relaxed crystal held. 16 runs were made, in cells of up to 26 atoms. The k-meshes have 24 to 48 points.", "The Curie–Weiss temperature is much rougher than an ordering temperature, and can have the wrong sign where couplings compete.", "With the same couplings, quantum spins S would have mean-field and Curie–Weiss temperatures (S + 1)/S times as large as these classical ones.", "With a U the couplings and magnons may still be too strong. Classical spins order too low, which can hide that in the temperature.", "The remaining notes are on the crystal's structure and ground state.", "In our tests, r²SCAN+U put plutonium's dihalides, Pu₂Cl₅ and Pu₂Br₅ 40 to 110 meV per atom below mixtures of the metal and the trihalide. That is doubtful, since a study of the phase diagram of Pu and PuCl₃ found no lower chloride (Los Alamos report LADC-5728).", "r²SCAN+U can choose the wrong magnetic order, or give one to a crystal that really has none."], "caution": "Some of these results are doubtful; see the notes after them.", "structure": {"cell": {"a": 7.108, "b": 8.133, "c": 10.226, "alpha": 111.67, "beta": 90.1, "gamma": 111.69}, "sites": [["Cs", "1a", 0, 0, 0], ["Cs", "2i", 0.4566, 0.8512, 0.2192], ["Pu", "2i", 0.2404, 0.4738, 0.6139], ["Cl", "2i", 0.031, 0.7216, 0.6502], ["Cl", "2i", 0.071, 0.2552, 0.7684], ["Cl", "2i", 0.493, 0.2763, 0.5073], ["Cl", "2i", 0.492, 0.7486, 0.8658]], "relaxed_in": "r²SCAN+U (U = 1 eV on Pu)", "starting_structure": "a calculated one from the Alexandria database"}, "values": {"curie_temperature_K": null}, "ground_state": {"method": "r²SCAN+U", "program": "dft", "energy_above_hull_meV_per_atom": 22, "magnetic_order": "ferromagnetic", "kind_of_order_is_decided_in_this_method": false}, "notes_on_the_results": {"notes": ["Because of the f moments of Pu, none of the figures below is given as a value.", "They are fitted to E = −Σ J e·e over pairs of unit vectors, so a positive J favours parallel spins. There are 7 couplings, out to 8.5 Å, which take in those of longer bonds. Of the couplings, 2 are too small to tell from none, and taken as none. The fit misses the energies by 0.01 meV per spin, where those energies span 61 meV per spin. The spins are Pu 5.5 μB, by the orders' net moments. Spin–orbit coupling is left out, and the functional describes the f moments of Pu badly, so what follows may be far from the truth.", "The chief couplings in meV, each with the first atom's number of such neighbours: Pu–Pu +49.5 (1 at 4.34 Å), +11.6 (1 at 4.37 Å), +0.02 (1 at 6.61 Å), −5.2 (2 at 7.11 Å), +0.02 (1 at 8.54 Å).", "All of one atom's couplings add up to: Pu +50.8 meV.", "Cooled in UppASD, the model ends in a spiral or canted state, 0.14 meV per spin below this order. That gain is 0.5% of the cooled state's energy. In that state the Pu–Pu pairs at 4.37 Å that are parallel in this order have a mean cosine of +0.58, and the Pu–Pu pairs at 7.11 Å that are parallel in this order have a mean cosine of +0.42.", "In a classical Monte Carlo (UppASD) it is disordered even at a twenty-fifth of the 198 K of mean field, so no ordering temperature or magnons are given. Its couplings of over a twentieth of the strongest join the spins only into chains. The Curie–Weiss temperature is +196 K for these classical spins.", "The remaining notes are on the crystal's structure and ground state.", "The ground state's moments on plutonium are the spins alone, without the orbital moments that spin–orbit coupling brings. The real moments on plutonium, and their order, may be quite different, or they may vanish.", "The magnetic order is undecided, since the lowest states are too close to rank with confidence."]}, "run_times": {"this_property": ["r²SCAN+U single point, 16 runs (spin-polarised): from 48 s to 9.8 min (both of those: 26 atoms, 24 k-points) on 16 vCPUs, summing to 66 min.", "UppASD, classical Heisenberg Monte Carlo temperature scan with the model's ground state (2 spins and 6 couplings per cell, supercells of some thousands of spins): 6 s on 16 vCPUs (Intel Xeon).", "Together these used 18 vCPU-hours."]}}